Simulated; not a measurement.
{"formula": "Pb6B10O21", "space_group": "P-1", "property": "point defect", "of": {"defect": "F on O's site", "site": ["O", "2i", 0.4475, 0.7778, 0.471]}, "method": {"name": "r²SCAN supercell at one k-point, searched from several starting structures in PBEsol, corrected for its size, and set against HSE06's band edges", "program": "VASP 6.6.1, with our DFT code for the band edges and the permittivity, and pydefect 0.10.1 for the correction"}, "notes": ["Only the nearest neighbours are listed, so longer bonds may be left out. In such a compound of Pb, HSE06's gap may be too wide as well as too narrow, and the levels' depths err with it. The edges' error also passes into the formation energies of charged states, and of those with a shallow or localised carrier.", "The remaining notes are on the crystal's structure and ground state.", "The gap in r²SCAN is typically 20 to 30% too narrow, by our tests.", "With spin–orbit coupling a gap in r²SCAN is usually too narrow, so it needn't be nearer the real one than the gap without."], "caution": "Some of these results are doubtful; see the notes after them.", "structure": {"cell": {"a": 6.848, "b": 7.007, "c": 11.185, "alpha": 82.92, "beta": 78.3, "gamma": 61.16}, "sites": [["Pb", "2i", 0.0344, 0.7608, 0.5898], ["Pb", "2i", 0.241, 0.2638, 0.064], ["Pb", "2i", 0.3438, 0.1433, 0.6986], ["B", "2i", 0.1674, 0.5344, 0.2979], ["B", "2i", 0.2179, 0.869, 0.9451], ["B", "2i", 0.2768, 0.8255, 0.2415], ["B", "2i", 0.4444, 0.5672, 0.796], ["B", "2i", 0.4727, 0.3291, 0.4272], ["O", "1a", 0, 0, 0], ["O", "2i", 0.0312, 0.4816, 0.7112], ["O", "2i", 0.1135, 0.7674, 0.2938], ["O", "2i", 0.2328, 0.0375, 0.2379], ["O", "2i", 0.2455, 0.4286, 0.4179], ["O", "2i", 0.2604, 0.6828, 0.8919], ["O", "2i", 0.3519, 0.4227, 0.2002], ["O", "2i", 0.3717, 0.6641, 0.6739], ["O", "2i", 0.3737, 0.9359, 0.9455], ["O", "2i", 0.4475, 0.7778, 0.471], ["O", "2i", 0.4989, 0.6697, 0.2001]], "relaxed_in": "r²SCAN", "starting_structure": "a measured one from the Crystallography Open Database"}, "values": {"host_band_gap_eV": 4.36, "stable_charges": [1, 0, -1], "transition_levels": [{"charges": "+1/0", "above_valence_band_eV": 3.12, "below_conduction_band_eV": 1.24, "kind": "electron localised at the defect"}, {"charges": "0/-1", "above_valence_band_eV": null, "below_conduction_band_eV": null}], "formation_energy_with_fermi_level_at_valence_band_top_eV": {"+1": -1.42, "0": 1.71, "-1": 5.88}, "formation_energy_with_fermi_level_in_mid_gap_eV": 0.77, "growth_for_these_energies": {"favours_the_defect": "most", "chemical_potentials_from_elements_at_0_K_eV": {"F": -3.93, "O": -2.64}, "in_equilibrium_with": ["elemental Pb", "solid Pb₂B₂O₅ from the Materials Project", "solid PbB₄O₇ from the Materials Project", "solid Pb₃B₆O₁₁F₂ (structure by analogy)"]}, "unpaired_electrons": {"+1": 0, "0": 1, "-1": 0}, "capture_of_a_carrier": {"charge_before": 0, "captures": "hole", "zero_phonon_line_eV": 3.12, "relaxation_energy_eV": 1.24, "mean_phonon_energy_meV": 45, "huang_rhys_factor": null, "classical_barrier_to_nonradiative_capture_eV": 0.72, "emission_peak_if_radiative_eV": 1.89, "emission_width_at_300_K_eV": 0.66}}, "ground_state": {"method": "r²SCAN", "program": "our DFT code", "energy_above_hull_meV_per_atom": 1, "magnetic_order": "none"}, "notes_on_the_results": {"notes": ["Charges from +1 to −1 were calculated, in a supercell of 111 atoms whose images lie 11.9 Å apart. There, at one mean-value k-point, away from Γ, VASP relaxed twelve defect structures with PBEsol, and then, with r²SCAN, the best at each charge that the defect held. A relaxation stops, often at its first step in the second functional, once it is predicted to gain under 4 meV more in the first or 8 meV in the second, and that gain is counted. One that runs out of steps may have up to 50 meV left. The size correction (after Kumagai and Oba) uses a static permittivity taken as 10.6 to 19.3 by axis. In our DFT code's perturbation theory with r²SCAN a polar vibration is too near zero in frequency to fix the permittivity, and that vibration is taken as real and very soft. Of three sites it is on the one that is lowest at a charge of +1, by 0.41 and 1.01 eV in PBEsol. Its other charges were started only there, and on another site its levels may differ. Of the eleven sites that O has, only three were calculated.", "Aligned by the mean electrostatic potential, HSE06's valence-band top lies 0.52 eV below r²SCAN's, and its conduction-band bottom 0.23 eV above r²SCAN's, whose gap is 3.62 eV with the supercell's settings. These values leave out spin–orbit coupling, which narrows the ground state's gap by 0.22 eV. Unless it is said below, a deep level stays put while those edges move, so its depth changes by that edge's shift.", "At the level (+1/0) the electron is localised on a single Pb (one with 3 O neighbours). Its energy is taken from the orbital that it fills, in the distorted cell with that orbital empty, since r²SCAN would spread it out, and moves with the conduction-band bottom from r²SCAN to HSE06. The level (0/−1) isn't settled, since if the localised electron comes out too deep, it comes out too near the conduction band. The crossing (+1/−1) doesn't depend on that, and lies 3.65 eV above the valence-band top.", "At a charge of +1, it has 1 B at 1.39 Å, where O had 1 B at 1.34 Å. At a charge of −1, it has 1 B at 1.39 Å, where O had 1 B at 1.34 Å, and lies 0.3 Å off the site. At a charge of 0 the defect has the localised electron. 66% of its orbital is on one Pb. The Pb's 3 bonds to O, of 2.32 to 2.54 Å, lengthen by between 0.00 and 0.71 Å. The Pb moves 0.33 Å relative to those neighbours.", "These energies put the crystal 1 meV per atom above its competing phases of other formulas, which is within the functional's error, so it is taken as level with them, which narrows the chemical potentials' range or fixes them.", "At a charge of 0 the defect can capture a hole from the valence-band top, which frees 3.12 eV. The atoms then move, by 9.7 amu^½ Å in mass-weighted distance, and give 1.24 eV to phonons, so the emission peaks at 1.89 eV. Of that relaxation, 0.33 eV is the correction for the cell's size, mostly for the ions' polarisation beyond it. The motion and its forces are only those within the cell. By the forces that set off that motion, the phonons' mean energy is 45 meV, and so the Huang–Rhys factor is 27. That makes the band 0.56 eV wide at half its height in the cold, and 0.66 eV at 300 K. The two states' parabolas cross 0.72 eV up, which is the classical barrier to capture without light. Any error in HSE06's gap passes into these energies. Stiff modes rule the phonons' mean energy, and far softer ones the atoms' motion, so that Huang–Rhys factor can't be trusted. The hole is taken from its band's edge, though by this method it first traps itself in this crystal, by 0.44 eV, which would lower the zero-phonon line by as much. In our tests in GaN, this method's emission peaks were 0.15 to 0.9 eV too low.", "By this method an electron also traps itself in the perfect crystal, by 0.71 eV, so no more than the rest of its depth binds it to the defect.", "These numbers aren't settled, and are only for information. Counted from the valence-band top, the runs put the level (0/−1) at 4.18 eV.", "F₂ and O₂ are taken as no richer than at 1000 K and 1 bar, and all else is at 0 K. With the Fermi level less than 1.42 eV above the valence-band top its energy is below zero, so it would form until it had pushed the Fermi level back."], "on_the_method": {"known_error": "Twenty donors' levels were 0.15 eV from measured ones on average, but the seven deeper than 0.1 eV were 0.4 off and the worst 1.4; formation energies were 0.5 eV off for Schottky and Frenkel pairs, nearly all in halides, and a like calculation of neutral oxygen vacancies was 0.8 eV off."}}, "run_times": {"this_property": ["Our DFT code, r²SCAN single point (37 atoms, 24 k-points): 6 s on 16 vCPUs (AMD EPYC).", "Our DFT code, HSE06 single point with band energies (37 atoms, 18 k-points, bands at 3 k-points): 3.5 min on 16 vCPUs (AMD EPYC).", "Our DFT code, r²SCAN single point with band energies (37 atoms, 48 k-points, bands at 4 k-points): 16 s on 16 vCPUs (AMD EPYC).", "Our DFT code, r²SCAN DFPT Γ-point phonons, permittivity and Born charges with their ground state (37 atoms, 24 k-points, further k-points of its own for the field's response): 2.1 min on 16 vCPUs (Intel Xeon).", "pydefect, finite-size charge corrections, 17 runs: 2 to 7 s each on 4 vCPUs (AMD EPYC), summing to 52 s.", "Its runs, timed or not, include those on the perfect crystal, and any on an element, but not those behind its hull of competing phases."]}}